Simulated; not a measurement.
{"material": "amorphous Ti₀.₉Al₀.₁O₁.₉₅ on 4H-SiC", "family": "amorphous insulators on GaN and silicon carbide", "design": {"channel": "4H-SiC", "host": "Ti", "guest": "Al", "share": 0.1, "nitrogen": 0}, "what": "one cell of amorphous Ti₀.₉Al₀.₁O₁.₉₅", "formula": "Al4Ti32O70", "method": "Quenched from the melt with the learned potential PET-MAD, which also gave the vibrations, and relaxed with its cell in r²SCAN (our DFT code). The gap with vibrations is from one snapshot, so its difference from the gap at rest is noisy. A gap is at Γ. It passes over one filled level for every 20 anions, and up to as many empty ones that are spread over fewer than ten atoms. The number of empty levels that are passed over is 0 in r²SCAN, 0 in HSE06, and in dielectric-dependent PBE0 0 at rest and 3 in the snapshot. So those four gaps may not all end on the same level. With no empty level passed over in each, and the same filled ones, the gaps would be 3.30, 4.50, 4.98 and 4.42 eV. Our DFT code is version 0.2.0, and VASP is version 6.6.1, in our patched build r10. PET-MAD gives forces in two ways, as the gradient of its energy and by a quicker direct prediction, which needn't agree with it. This cell was quenched with the gradient, and the glasses in the method's own check against measurements with the direct forces. The optical permittivity is from r²SCAN in VASP.", "check_against_measurements": {"summary": "Barriers for holes were compared with 18 photoemission values from three groups, mostly of simple oxides on GaN. A change of insulator within one group's values was 0.63 eV off, against 1.03 eV for predicting no change, but among the metal oxides alone it was hardly better than predicting no change. Barriers for electrons failed the same check (1.6 eV off, no better than no change), and oxynitrides, the interface's own dipole and the other properties are unchecked.", "properties": {"barrier for holes": {"bar": "missed, with an error in a change of 0.63 eV, where 0.5 was allowed and predicting no change gives 1.03", "least_change_taken_as_resolved": "0.65 eV"}}, "failed": {"barrier for electrons": "an error in a change of 1.63 eV, against a bar of 0.50 and 1.60 for predicting no change"}}, "known_limit": "Against 12 measured cases on GaN and SiC, ten of this method's conduction edges were within about 0.8 eV, as often high as low. MgO's was about 3 eV too low, and that of an oxide of Al and Ti 1.5 eV too high. So a change in the barrier for electrons between insulators was no better than predicting none.", "caveats": ["By our own rule, a cell is partly crystallised if its cations' strongest Bragg peak is over half a perfect crystal's. Glassy ones have 0.15 to 0.4 of it, and some lie between.", "The hybrid's gaps of these glasses can miss those of real films by about 2 eV either way. Silica's is 9.9 eV against a measured 8.9 (Afanas'ev and Stesmans, 2000), and MgO's barriers on GaN are 2.3 eV for holes and 0.1 for electrons, against a measured 1.2 and 2.8 (Supardan and colleagues, 2019)."], "quench_ps": 13.8, "partly_crystallised": false, "density_g_cm3": 3.25, "optical_permittivity_zz": 4.526, "gap_ev": {"r2scan": 3.296, "hse06": 4.497, "dielectric_dependent_pbe0": 4.983, "dielectric_dependent_pbe0_with_vibrations": 4.706}, "cations": {"Al": {"anions_around": 4.25, "median_bond_angstrom": 1.785}, "Ti": {"anions_around": 5.281, "median_bond_angstrom": 1.911}}, "largest_force_left_ev_angstrom": 0.043, "structure_from_learned_potential": {"lattice_angstrom": [[11.228, 0.0, 0.0], [0.0, 11.228, 0.0], [0.0, 0.0, 11.228]], "sites_fractional": [["Ti", 0.1916, 0.3157, 0.0905], ["O", 0.1737, 0.0708, 0.8464], ["O", 0.0698, 0.6584, 0.5474], ["Ti", 0.0921, 0.4234, 0.8659], ["O", 0.411, 0.0144, 0.5826], ["O", 0.4909, 0.1925, 0.2402], ["O", 0.4105, 0.644, 0.927], ["Ti", 0.9025, 0.2172, 0.2026], ["O", 0.9401, 0.2431, 0.3669], ["O", 0.4043, 0.7518, 0.4723], ["O", 0.5895, 0.9889, 0.2497], ["O", 0.9833, 0.7587, 0.1616], ["O", 0.2055, 0.8783, 0.4743], ["O", 0.1037, 0.1057, 0.412], ["Ti", 0.0711, 0.8276, 0.5862], ["Al", 0.7331, 0.9398, 0.2638], ["Ti", 0.7416, 0.6916, 0.4573], ["O", 0.8552, 0.0279, 0.3132], ["Ti", 0.2835, 0.1958, 0.8379], ["Ti", 0.5819, 0.4847, 0.7444], ["O", 0.883, 0.4736, 0.5278], ["Ti", 0.4774, 0.0046, 0.9326], ["Ti", 0.8396, 0.7064, 0.1982], ["O", 0.6443, 0.3885, 0.6377], ["O", 0.4655, 0.4142, 0.8388], ["O", 0.845, 0.6177, 0.7753], ["O", 0.7454, 0.1864, 0.1745], ["Ti", 0.8396, 0.7957, 0.7456], ["O", 0.4713, 0.4181, 0.3691], ["O", 0.4256, 0.0383, 0.0803], ["O", 0.0563, 0.9352, 0.9678], ["O", 0.6376, 0.0205, 0.0046], ["Ti", 0.7827, 0.0872, 0.7027], ["Ti", 0.1934, 0.8871, 0.8617], ["O", 0.025, 0.4725, 0.7282], ["Ti", 0.8754, 0.426, 0.3563], ["O", 0.3003, 0.2484, 0.9898], ["O", 0.3246, 0.6624, 0.1312], ["O", 0.5236, 0.493, 0.085], ["Ti", 0.9375, 0.0779, 0.4427], ["Al", 0.4345, 0.0211, 0.238], ["O", 0.2451, 0.622, 0.3569], ["Al", 0.6958, 0.874, 0.9916], ["Ti", 0.1332, 0.2744, 0.3489], ["Ti", 0.3402, 0.8739, 0.581], ["Ti", 0.2002, 0.9847, 0.3421], ["O", 0.3731, 0.2689, 0.6881], ["Ti", 0.8162, 0.5529, 0.9273], ["O", 0.5723, 0.2504, 0.0066], ["O", 0.4497, 0.5259, 0.6422], ["Ti", 0.3633, 0.7246, 0.2969], ["Ti", 0.3974, 0.2783, 0.3482], ["Ti", 0.2552, 0.6148, 0.9785], ["O", 0.8867, 0.3773, 0.1983], ["Ti", 0.9379, 0.5695, 0.6342], ["O", 0.3493, 0.8876, 0.9], ["O", 0.8407, 0.5913, 0.3263], ["O", 0.8547, 0.135, 0.5675], ["O", 0.2352, 0.526, 0.8276], ["O", 0.2687, 0.3317, 0.234], ["O", 0.3164, 0.0918, 0.3212], ["O", 0.8063, 0.8179, 0.8979], ["O", 0.5121, 0.6896, 0.2521], ["O", 0.4251, 0.107, 0.82], ["O", 0.5103, 0.2376, 0.492], ["O", 0.7561, 0.7966, 0.3274], ["O", 0.082, 0.2311, 0.1874], ["O", 0.4199, 0.7749, 0.6902], ["O", 0.2376, 0.4774, 0.5801], ["Ti", 0.5981, 0.395, 0.4734], ["O", 0.6024, 0.6584, 0.7472], ["O", 0.1016, 0.9551, 0.217], ["O", 0.631, 0.7859, 0.5318], ["O", 0.8487, 0.7145, 0.5764], ["O", 0.2085, 0.8712, 0.6928], ["O", 0.1705, 0.4701, 0.0295], ["O", 0.1913, 0.3195, 0.7749], ["O", 0.067, 0.2661, 0.9558], ["O", 0.7853, 0.6239, 0.0729], ["O", 0.3432, 0.8834, 0.2701], ["O", 0.9795, 0.9274, 0.5085], ["O", 0.6805, 0.4619, 0.8924], ["O", 0.5757, 0.897, 0.8403], ["O", 0.9431, 0.4679, 0.942], ["Ti", 0.9848, 0.9214, 0.1131], ["Ti", 0.3187, 0.4338, 0.712], ["O", 0.6304, 0.1419, 0.6972], ["O", 0.8953, 0.1155, 0.8243], ["O", 0.584, 0.7593, 0.0103], ["O", 0.1687, 0.7368, 0.9282], ["Ti", 0.6017, 0.1466, 0.1208], ["O", 0.7731, 0.9308, 0.6842], ["Ti", 0.0142, 0.1116, 0.9283], ["Ti", 0.1589, 0.5433, 0.4594], ["Ti", 0.5172, 0.6815, 0.5741], ["Al", 0.5542, 0.3958, 0.9698], ["O", 0.7935, 0.8792, 0.1256], ["O", 0.2581, 0.2803, 0.4453], ["O", 0.6236, 0.5729, 0.4863], ["O", 0.9991, 0.8242, 0.7352], ["Ti", 0.4925, 0.6457, 0.0933], ["O", 0.9387, 0.0882, 0.0769], ["O", 0.7252, 0.3676, 0.3849], ["Ti", 0.5011, 0.7562, 0.8372], ["Ti", 0.4827, 0.1583, 0.6343], ["O", 0.067, 0.4309, 0.378]]}, "structure_after_r2scan": {"lattice_angstrom": [[11.278, -0.202, -0.03], [-0.202, 11.158, -0.026], [-0.03, -0.026, 11.208]], "sites_fractional": [["Ti", 0.1942, 0.3143, 0.0873], ["O", 0.1597, 0.0678, 0.8354], ["O", 0.07, 0.6617, 0.5496], ["Ti", 0.0934, 0.4192, 0.8627], ["O", 0.4156, 0.0066, 0.5854], ["O", 0.4973, 0.1919, 0.2438], ["O", 0.4071, 0.652, 0.9242], ["Ti", 0.9016, 0.2193, 0.2011], ["O", 0.9398, 0.2448, 0.366], ["O", 0.4042, 0.7476, 0.4702], ["O", 0.59, 0.9847, 0.2549], ["O", 0.9843, 0.7685, 0.1796], ["O", 0.2064, 0.8768, 0.4755], ["O", 0.1071, 0.1119, 0.4109], ["Ti", 0.0728, 0.8311, 0.5876], ["Al", 0.7327, 0.9391, 0.2661], ["Ti", 0.7425, 0.694, 0.461], ["O", 0.8624, 0.0218, 0.3135], ["Ti", 0.2748, 0.1922, 0.8312], ["Ti", 0.5882, 0.483, 0.7421], ["O", 0.8871, 0.4718, 0.53], ["Ti", 0.4653, 0.0034, 0.9331], ["Ti", 0.8417, 0.7057, 0.204], ["O", 0.6532, 0.3869, 0.6387], ["O", 0.4657, 0.4156, 0.8358], ["O", 0.8525, 0.6224, 0.7841], ["O", 0.7467, 0.1751, 0.1778], ["Ti", 0.8423, 0.8002, 0.7479], ["O", 0.4771, 0.4181, 0.3693], ["O", 0.4285, 0.0403, 0.0866], ["O", 0.0502, 0.9346, 0.9735], ["O", 0.6311, 0.0169, 0.0025], ["Ti", 0.7805, 0.0855, 0.6979], ["Ti", 0.1765, 0.8833, 0.8611], ["O", 0.0282, 0.4772, 0.7278], ["Ti", 0.8753, 0.4251, 0.3587], ["O", 0.2984, 0.248, 0.9827], ["O", 0.3215, 0.6654, 0.1279], ["O", 0.5165, 0.4956, 0.0809], ["Ti", 0.9406, 0.081, 0.4434], ["Al", 0.4382, 0.0217, 0.2454], ["O", 0.2408, 0.6234, 0.3535], ["Al", 0.6988, 0.8775, 0.9998], ["Ti", 0.1347, 0.2803, 0.3475], ["Ti", 0.3422, 0.8637, 0.5836], ["Ti", 0.203, 0.9885, 0.3488], ["O", 0.3662, 0.2643, 0.685], ["Ti", 0.8229, 0.5458, 0.9292], ["O", 0.5755, 0.2532, 0.0089], ["O", 0.4585, 0.5148, 0.6352], ["Ti", 0.3599, 0.7264, 0.2913], ["Ti", 0.3987, 0.2779, 0.3469], ["Ti", 0.2515, 0.6165, 0.9742], ["O", 0.8839, 0.3792, 0.1986], ["Ti", 0.9395, 0.5715, 0.6372], ["O", 0.3249, 0.8997, 0.9114], ["O", 0.8427, 0.591, 0.3296], ["O", 0.8548, 0.1382, 0.5653], ["O", 0.2388, 0.5215, 0.8272], ["O", 0.2761, 0.326, 0.2293], ["O", 0.3272, 0.0924, 0.337], ["O", 0.8005, 0.8342, 0.8942], ["O", 0.5089, 0.6945, 0.2478], ["O", 0.4188, 0.1092, 0.8202], ["O", 0.5088, 0.2366, 0.4957], ["O", 0.7544, 0.7945, 0.3282], ["O", 0.0796, 0.2391, 0.1859], ["O", 0.419, 0.7586, 0.6882], ["O", 0.2414, 0.4867, 0.5816], ["Ti", 0.6004, 0.3908, 0.4758], ["O", 0.612, 0.657, 0.7412], ["O", 0.1107, 0.9695, 0.216], ["O", 0.6313, 0.7848, 0.531], ["O", 0.852, 0.7158, 0.5813], ["O", 0.2119, 0.8632, 0.6925], ["O", 0.1711, 0.4678, 0.0288], ["O", 0.1863, 0.3171, 0.7662], ["O", 0.0681, 0.2614, 0.952], ["O", 0.7979, 0.6252, 0.0701], ["O", 0.3409, 0.8856, 0.2718], ["O", 0.9849, 0.9336, 0.5111], ["O", 0.6802, 0.4612, 0.893], ["O", 0.5516, 0.9018, 0.8297], ["O", 0.9448, 0.4571, 0.9399], ["Ti", 0.9857, 0.9295, 0.1225], ["Ti", 0.3209, 0.4298, 0.7099], ["O", 0.6288, 0.1386, 0.6969], ["O", 0.889, 0.1145, 0.8228], ["O", 0.5893, 0.7575, 0.0037], ["O", 0.1556, 0.7278, 0.9252], ["Ti", 0.6, 0.145, 0.1193], ["O", 0.7735, 0.9286, 0.6763], ["Ti", 0.0094, 0.1076, 0.9251], ["Ti", 0.1583, 0.5476, 0.4627], ["Ti", 0.5157, 0.6749, 0.5681], ["Al", 0.5513, 0.3967, 0.9682], ["O", 0.7939, 0.8798, 0.1292], ["O", 0.26, 0.2909, 0.4433], ["O", 0.6277, 0.5711, 0.4848], ["O", 0.0029, 0.8353, 0.7406], ["Ti", 0.4887, 0.6489, 0.0894], ["O", 0.9377, 0.0896, 0.077], ["O", 0.7258, 0.363, 0.3866], ["Ti", 0.5115, 0.7488, 0.8321], ["Ti", 0.481, 0.1543, 0.6379], ["O", 0.0682, 0.433, 0.3778]]}, "run_times": ["r²SCAN and HSE06 on the channel's crystal in our DFT code (8 atoms): 8 s on 16 vCPUs (Intel Xeon).", "melt and quench of the insulator on the channel with PET-MAD, 10 runs (283 atoms): 729 to 1,799 s each on 16 vCPUs (AMD EPYC, Intel Xeon).", "r²SCAN relaxation of the stack in our DFT code, 10 runs (379 atoms): 219 to 431 s each on 16 vCPUs (AMD EPYC, Intel Xeon).", "melt, quench and vibrations of the glass with PET-MAD, on its energy's gradient, 6 runs (106 atoms): 1,972 to 2,192 s each on 4 vCPUs (Intel Xeon).", "r²SCAN relaxation of the glass in our DFT code, 6 runs (106 atoms): 150 to 600 s each on 16 vCPUs (AMD EPYC).", "levels of the glass in our DFT code, once with HSE06 and twice with dielectric-dependent PBE0, 6 runs (106 atoms): 259 to 404 s each on 16 vCPUs (AMD EPYC)."]}